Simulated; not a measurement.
{"reaction": "SiMe2(NMe2)2 + NH3 → SiMe2(NH2)(NMe2) + HNMe2", "what": "Exchange of NMe2 in bis(dimethylamino)dimethylsilane with NH3, in the gas", "ligands": {"Me": "methyl", "NMe2": "dimethylamido", "NH2": "amido"}, "about": "Each species is calculated as one uncharged molecule in vacuum, in its lowest form found, whatever its form in a real solid, liquid or vapour. Molecules are chosen to fill series, and some have never been made.", "series": ["Exchange of X in SiMe2X2 with NH3, in the gas", "Exchange of NMe2 in SiMe2(NMe2)2 with a co-reactant, in the gas"], "method": {"program": "The DFT code, in Gaussian basis sets, with all electrons and scalar relativity (X2C).", "structures": "Shapes, conformers and spins were searched with the learned potential OrbMol-v2. The lowest few of each spin were then relaxed in PBE0-D3(BJ), which also gave the harmonic vibrations. That used x2c-TZVPPall on C and H, and the energies' basis on other atoms.", "energies": "Single points on those structures, each with a search for lower electronic states, in x2c-TZVPPall (quadruple zeta from K on) with added diffuse functions, and with no counterpoise correction. Open shells are unrestricted, and so is a singlet where that lowers it. Each species has the spin that is lowest in ωB97M-V, which is the main method. ωB97M(2) is a double hybrid.", "CCSD(T)": "On restricted Hartree–Fock orbitals, in x2c-TZVPPall, plus MP2's change on going to x2c-QZVPPall with added diffuse functions. Hf to Hg instead have cc-pwCVTZ-PP and cc-pwCVQZ-PP, with core potentials. The valence is correlated, with any shells just under it, and the rest is frozen. It isn't extrapolated to a complete basis.", "thermal_terms": "An ideal gas at 1 bar, of rigid rotors with PBE0-D3(BJ)'s unscaled harmonic vibrations. The entropy of modes under about 100 cm⁻¹ is damped by Grimme's formula. Only one conformer counts, so entropies and free energies of floppy molecules are rough. All the methods share these terms, and the spin–orbit shift.", "charges_and_bond_orders": "Intrinsic charges and spin populations come from the DFT code's own form of intrinsic atomic orbitals, and bond orders are Wiberg–Mayer indices in similar orbitals.", "spin_orbit_coupling": "Only degenerate radicals' first-order lowering is counted, from their PBE0 orbitals, or for a free atom from the DFT code's built-in PBE atom."}, "check_against_measurements": "This reaction counts as unchecked, as the check had too few cases like it. On 30 measured exchange enthalpies (nearly all the mean, per ligand, of replacing all of a centre's halides, methyls or hydrides with HF or water), ωB97M-V is off by a mean of 5 kJ/mol (11%), and passes the marks that were set beforehand.", "check_of_the_search": "Of 139 random reactions that were searched again, with 2.5 times the effort and other random starts, 0 of 263 species and 2 of 32 saddles came out over 4 kJ/mol lower. The largest fall in a barrier was 41 kJ/mol (13%). The reaction enthalpies moved by a mean of 0.1 kJ/mol (0.04%). That leaves out 1 whose repeat hadn't ended.", "products_less_reactants": {"enthalpy_at_298_K_kJ_per_mol": {"ωB97M-V": 4.2, "PBE0-D3(BJ)": 4.3, "r²SCAN-D4": 3.0, "ωB97M(2)": 4.1, "CCSD(T)": 4.6}, "agreement": "The 5 values leave its sign open, as at least one is within 4 kJ/mol of zero. They span 2 kJ/mol, or 37% of ωB97M-V's.", "its_parts_kJ_per_mol": {"ωB97M-V electronic energy": 3.4, "spin–orbit shift": 0.0, "PBE0-D3(BJ) zero-point energy": 3.9, "heating to 298 K": -3.1}, "PBE0-D3(BJ)_entropy_at_298_K_J_per_mol_K": 31, "ωB97M-V_Gibbs_energy_at_1_bar_kJ_per_mol": {"298 K": -5, "500 K": -13, "700 K": -21}, "D3(BJ)_dispersion's_part_of_PBE0's_value_kJ_per_mol": 9.9}, "barrier": {"path": "One step, in the reactant's spin, in which one molecule of the co-reactant binds to the centre, and passes a hydrogen to the leaving ligand's donor atom. No other mechanism was searched, and one may be faster. Any complex of the two reactants isn't calculated here. Where a Lewis acid meets a base such as NH3 or H2O, the barrier from their complex can be higher by 100 kJ/mol or more.", "search": "It's the lowest found in 24 tries with the learned potential OrbMol-v2, refined in PBE0-D3(BJ). Only the potential's own saddle, which lies close by, was followed downhill to both sides.", "check_against_measurements": "This kind of step is unchecked, as the check had no such case. A check on 9 measured activation energies (of β-hydride elimination from alkyls of B, Al and Ga, and of the decay of SiH4, Si2H6 and GeH4) missed its marks, as only 5 gave a saddle in PBE0. With ωB97M-V added for such saddles, 9 of the same cases give one, and ωB97M-V is off by a mean of 10 kJ/mol (6.3%), and most on Si2H6, whose saddle lies under its products. Its changes between like molecules are 83% off, and too few are clear for a verdict.", "from_the_separate_reactants_to_the_saddle_without_tunnelling": {"enthalpy_at_298_K_kJ_per_mol": {"ωB97M-V": 136.1, "PBE0-D3(BJ)": 126.1, "r²SCAN-D4": 123.3, "ωB97M(2)": 137.2, "CCSD(T)": 135.2}, "agreement": "The 5 values agree on its sign. They span 14 kJ/mol, or 10% of ωB97M-V's.", "its_parts_kJ_per_mol": {"ωB97M-V electronic energy": 141.5, "spin–orbit shift": 0.0, "PBE0-D3(BJ) zero-point energy": 0.9, "heating to 298 K": -6.3}, "PBE0-D3(BJ)_entropy_at_298_K_J_per_mol_K": -166, "ωB97M-V_Gibbs_energy_at_1_bar_kJ_per_mol": {"298 K": 186, "500 K": 219, "700 K": 251}, "D3(BJ)_dispersion's_part_of_PBE0's_value_kJ_per_mol": -15.7}, "saddle_in_PBE0-D3(BJ)": {"imaginary_wavenumber_cm⁻¹": 1082, "breaking": [{"bond": "N–H", "length_Å": 1.348, "order": 0.39}, {"bond": "Si–N", "length_Å": 1.942, "order": 0.53}], "forming": [{"bond": "N–H", "length_Å": 1.212, "order": 0.47}, {"bond": "Si–N", "length_Å": 2.085, "order": 0.41}], "moving_hydrogen's_intrinsic_charge_e": 0.31, "centre's_intrinsic_charge_e": 1.31, "atoms_Å": "Si 0.000 0.000 0.000; C 1.628 -0.953 0.129; H 2.117 -0.731 1.081; H 2.327 -0.656 -0.659; H 1.482 -2.031 0.056; C -1.087 -1.441 -0.672; H -1.263 -2.183 0.112; H -2.062 -1.172 -1.088; H -0.536 -1.952 -1.467; C -0.372 0.982 2.614; N -0.931 0.417 1.412; C -2.305 0.036 1.622; H 0.702 1.123 2.522; H -0.548 0.316 3.470; H -0.826 1.953 2.868; H -2.769 -0.311 0.703; H -2.888 0.893 1.985; H -2.406 -0.762 2.372; C 0.206 0.434 -2.877; N -0.206 1.040 -1.627; C -1.496 1.699 -1.728; H -0.495 -0.342 -3.198; H 0.263 1.191 -3.666; H 1.190 -0.021 -2.767; H -2.297 0.983 -1.941; H -1.728 2.198 -0.786; H -1.484 2.447 -2.527; N 1.124 1.744 0.209; H 0.602 1.721 -1.034; H 0.787 2.491 0.801; H 2.119 1.653 0.361"}}, "rates": {"method": "Transition-state theory for this one path, with no tunnelling or recrossing, for a free precursor molecule in 100 Pa of the co-reactant. It's capped where the step or its reverse would outrun the collisions of hard spheres 5 Å across. Where the two bind by over about 90 kJ/mol, most of the precursor can be held as their complex, and reacts more slowly than this. It's the forward rate alone, in the high-pressure limit, so a small molecule at a reactor's pressure can be far slower, and a surface far faster. The rates aren't checked against measurements, and an error of 10 kJ/mol changes one 8-fold at 300 °C. The methods share their entropies, whose error can be tenfold too, and isn't in the spread.", "200 °C": {"log10_of_the_rate_per_s": {"ωB97M-V": -13.7, "PBE0-D3(BJ)": -12.6, "r²SCAN-D4": -12.3, "ωB97M(2)": -13.8, "CCSD(T)": -13.6}, "spread_across_methods_in_powers_of_ten": 1.5, "in_ωB97M-V": {"set_by": "the saddle", "ΔH_kJ_per_mol": 137, "log10_of_the_prefactor_of_exp(−ΔH/RT)_per_s": 1.4}}, "300 °C": {"log10_of_the_rate_per_s": {"ωB97M-V": -10.9, "PBE0-D3(BJ)": -10.0, "r²SCAN-D4": -9.8, "ωB97M(2)": -11.0, "CCSD(T)": -10.9}, "spread_across_methods_in_powers_of_ten": 1.3, "in_ωB97M-V": {"set_by": "the saddle", "ΔH_kJ_per_mol": 137, "log10_of_the_prefactor_of_exp(−ΔH/RT)_per_s": 1.6}}, "400 °C": {"log10_of_the_rate_per_s": {"ωB97M-V": -9.0, "PBE0-D3(BJ)": -8.2, "r²SCAN-D4": -8.0, "ωB97M(2)": -9.1, "CCSD(T)": -8.9}, "spread_across_methods_in_powers_of_ten": 1.1, "in_ωB97M-V": {"set_by": "the saddle", "ΔH_kJ_per_mol": 138, "log10_of_the_prefactor_of_exp(−ΔH/RT)_per_s": 1.7}}}, "species": [{"species": "SiMe2(NMe2)2", "name": "bis(dimethylamino)dimethylsilane", "formula": "C6H18N2Si", "spin": "singlet", "starts_relaxed": {"by the learned potential": 32, "by DFT, until clearly higher": 1}, "in_PBE0-D3(BJ)": {"bonds_to_the_centre": [{"ligand": "Me", "count": 2, "distances_Å": {"Si–C": 1.873}, "bond_order": 0.84, "relaxed_force_constant_N_per_m": 280, "ligand's_intrinsic_charge_e": -0.32}, {"ligand": "NMe2", "count": 2, "distances_Å": {"Si–N": 1.725}, "bond_order": 0.84, "relaxed_force_constant_N_per_m": 393, "ligand's_intrinsic_charge_e": -0.36}], "angles_degrees": {"C–Si–C": [109], "C–Si–N": [108, 114], "N–Si–N": [106]}, "centre's_charge_e": {"intrinsic": 1.36, "Bader": 3.01}, "dipole_moment_D": 0.07, "highest_filled_level_eV": -5.99, "orbital_gap_eV": 5.73, "zero_point_energy_kJ_per_mol": 628.7, "entropy_at_298_K_J_per_mol_K": 477, "strongest_harmonic_infrared_bands_[cm⁻¹,km/mol]": [[1022, 224], [1241, 133], [1327, 146], [2971, 428], [3013, 203]], "atoms_Å": "Si 0.000 0.000 0.000; C 1.842 0.136 0.307; H 2.139 1.159 0.547; H 2.374 -0.159 -0.602; H 2.187 -0.516 1.112; C -0.422 -1.795 -0.328; H -0.202 -2.379 0.570; H -1.482 -1.927 -0.557; H 0.159 -2.224 -1.147; C -0.241 0.728 2.696; N -0.808 0.657 1.376; C -2.242 0.797 1.371; H 0.846 0.664 2.657; H -0.602 -0.078 3.353; H -0.500 1.678 3.180; H -2.620 0.770 0.348; H -2.544 1.755 1.814; H -2.743 0.002 1.943; C -0.714 0.389 -2.682; N -0.542 0.919 -1.356; C -0.459 2.358 -1.331; H -1.619 0.799 -3.150; H 0.130 0.631 -3.346; H -0.819 -0.695 -2.658; H -1.364 2.810 -1.757; H -0.362 2.712 -0.304; H 0.398 2.738 -1.908"}}, {"species": "NH3", "name": "ammonia", "formula": "H3N", "smiles": "N", "spin": "singlet"}, {"species": "SiMe2(NH2)(NMe2)", "name": "amino(dimethylamino)dimethylsilane", "formula": "C4H14N2Si", "spin": "singlet", "starts_relaxed": {"by the learned potential": 32, "by DFT, until clearly higher": 2}, "in_PBE0-D3(BJ)": {"bonds_to_the_centre": [{"ligand": "Me", "count": 2, "distances_Å": {"Si–C": 1.873}, "bond_order": 0.83, "relaxed_force_constant_N_per_m": 281, "ligand's_intrinsic_charge_e": -0.33}, {"ligand": "NH2", "count": 1, "distances_Å": {"Si–N": 1.723}, "bond_order": 0.87, "relaxed_force_constant_N_per_m": 376, "ligand's_intrinsic_charge_e": -0.37}, {"ligand": "NMe2", "count": 1, "distances_Å": {"Si–N": 1.725}, "bond_order": 0.84, "relaxed_force_constant_N_per_m": 398, "ligand's_intrinsic_charge_e": -0.37}], "angles_degrees": {"C–Si–C": [109], "C–Si–N": [105, 108, 115], "N–Si–N": [106]}, "centre's_charge_e": {"intrinsic": 1.39, "Bader": 3.02}, "dipole_moment_D": 0.54, "highest_filled_level_eV": -6.02, "orbital_gap_eV": 5.75, "zero_point_energy_kJ_per_mol": 480.1, "entropy_at_298_K_J_per_mol_K": 429, "strongest_harmonic_infrared_bands_[cm⁻¹,km/mol]": [[881, 130], [897, 158], [1027, 148], [2970, 201], [3018, 106]], "atoms_Å": "Si 0.000 0.000 0.000; C 1.357 -0.860 -0.963; H 1.245 -1.947 -0.939; H 2.341 -0.614 -0.559; H 1.339 -0.551 -2.011; C -1.650 -0.392 -0.792; H -2.474 0.107 -0.276; H -1.824 -1.469 -0.732; H -1.689 -0.112 -1.847; N 0.173 -0.568 1.617; H -0.450 -0.261 2.345; H 0.525 -1.492 1.802; C 1.295 2.313 0.721; N 0.152 1.717 0.074; C -0.502 2.618 -0.838; H 2.066 2.627 0.002; H 0.999 3.203 1.290; H 1.744 1.606 1.419; H -1.384 2.156 -1.280; H -0.830 3.526 -0.316; H 0.157 2.940 -1.659"}}, {"species": "HNMe2", "name": "dimethylamine", "formula": "C2H7N", "smiles": "CNC", "spin": "singlet"}], "run_times": ["search over shapes, conformers and spins, with the learned potential OrbMol-v2, 4 runs (4 to 27 atoms): 11 to 85 s each on 4 vCPUs (AMD EPYC).", "PBE0-D3(BJ) relaxations and vibrations, in the DFT code, 2 runs (21 to 27 atoms): 51 to 85 s each on 8 vCPUs (AMD EPYC).", "single points in four functionals, with PBE0's charges and bond orders, in the DFT code, 2 runs (21 to 27 atoms): 69 to 93 s each on 8 vCPUs (AMD EPYC).", "PBE0-D3(BJ) relaxations and vibrations, in the DFT code, 2 runs (4 to 10 atoms): 7 to 17 s each on 4 vCPUs (AMD EPYC).", "single points in four functionals, with PBE0's charges and bond orders, in the DFT code, 2 runs (4 to 10 atoms): 15 to 28 s each on 4 vCPUs (AMD EPYC).", "CCSD(T) in a triple-zeta basis, and MP2 in a quadruple-zeta one, in the DFT code (27 atoms): 379 s on 32 vCPUs (AMD EPYC).", "CCSD(T) in a triple-zeta basis, and MP2 in a quadruple-zeta one, in the DFT code (4 atoms): 3 s on 4 vCPUs (AMD EPYC).", "CCSD(T) in a triple-zeta basis, and MP2 in a quadruple-zeta one, in the DFT code (21 atoms): 203 s on 16 vCPUs (AMD EPYC).", "CCSD(T) in a triple-zeta basis, and MP2 in a quadruple-zeta one, in the DFT code (10 atoms): 11 s on 8 vCPUs (AMD EPYC).", "search for the saddle point, with the learned potential OrbMol-v2 (31 atoms): 1,003 s on 4 vCPUs (AMD EPYC).", "PBE0-D3(BJ) saddle search and vibrations, in the DFT code (31 atoms): 80 s on 16 vCPUs (AMD EPYC).", "single points in four functionals, with PBE0's charges and bond orders, in the DFT code (31 atoms): 101 s on 16 vCPUs (AMD EPYC).", "CCSD(T) in a triple-zeta basis, and MP2 in a quadruple-zeta one, in the DFT code (31 atoms): 40 s on one H100."]}